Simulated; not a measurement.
{"property": "adsorption energy", "adsorbate": "TiCl4", "adsorbate_name": "titanium tetrachloride", "adsorbate_formula": "Cl4Ti", "surface": "TiN(111), with a full layer of F in the places of the next N", "series": ["Adsorption of the compounds MCl4 on TiN(111), with a full layer of F in the places of the next N, changing the central atom M", "Adsorption of TiCl4 on TiN(111), changing how the surface is ended"], "definition": "The energy of the slab with one adsorbate, less those of the relaxed clean slab and the free adsorbate, so that a negative one means binding. It has no zero-point, thermal or spin–orbit term.", "method": "Plane-wave PAW DFT, with a dipole correction and Gaussian smearing of 0.2 eV, extrapolated to none. r²SCAN+rVV10 relaxed the slabs at a cutoff of 570 eV with a shifted 2×2 mesh, and their energies are single points with a shifted 3×3 mesh. rev-vdW-DF2 and vdW-DF2 each relaxed the lowest structure and its references again, with no search of its own (so a looser form may be lower in it) and with the slab scaled to its own lattice, at 510 eV (570 for vdW-DF2). The free adsorbate is in a box, at Γ with 0.01 eV of smearing. The DFT code's cutoffs are the middle of a smooth edge, and its single points have its search for lower electronic states. The slab's runs have no spin, and that with the adsorbate was tested for a magnetic state.", "slab": "The slab was cut from the bulk crystal, with 7 atomic layers, of which 4 are Ti. The lowest 3 are held at the bulk's places. A held layer of O covers its back. Its cell has 48 Ti, 36 N, 12 F and 12 O, and one adsorbate on one side, which is 1.08 per nm².", "search": "The learned potential PET-MAD with D3 and another learned potential proposed poses from 208 starts and 48 further moves. DFT took a few steps in 10 trials, and went on to relax 4. The search was for the whole molecule, and didn't look for its reactions, whose products may lie much lower. Starts were put in contact, so a barrier may lie between the gas and a structure here.", "known_errors": "This sort of face wasn't checked against measurements. On others r²SCAN+rVV10 mostly bound small adsorbates too strongly, with mean errors of 23% for atoms, radicals and CO on bare metals, 31% for other molecules there and 41% on bare conducting compounds. Against the RPA on its own structures, on Cu, Ru, Mo and TiN, r²SCAN+rVV10 bound molecules more strongly by 0.42 eV on average (44%, in 38 cases), and atoms and radicals by 0.45 eV (12%, in 17). rev-vdW-DF2 did so by 21% and 13%. In 70 random cases, two searches that were at least as thorough as this one differed by over 0.05 eV in five (by up to 1.2 eV, or about 50%), and in a sixth only one of them found a minimum with the molecule whole. So a lower structure is missed in a few per cent or more. In 25 cases, 1.3 to 2 times the area moved the energy by 0.02 eV on average (1%), and 0.19 at most. On ten metallic faces two more held layers moved CO's and O's energies by 0.06 eV on average (2%), and by 0.13 at most.", "notes": ["The full, ordered layer is an idealised ending."], "adsorption_energy_eV": {"r²SCAN+rVV10": -0.42, "rev-vdW-DF2": -0.33, "vdW-DF2": -0.4}, "agreement": "The 3 functionals agree on the sign. They span 0.09 eV, or 21% of r²SCAN+rVV10's value.", "in_r²SCAN+rVV10": {"geometry": {"about": "A bond here is a distance within 0.4 Å of the sum of two covalent radii, or 0.3 Å with H.", "binding": "No atom of it is within bonding distance of the surface, and it has no ordinary hydrogen bond.", "pair_that_comes_nearest_to_a_bond_ang": {"adsorbate Ti to surface F": 3.51}, "height_of_its_lowest_Cl_over_the_outermost_F_ang": 2.78, "its_most_changed_bonds_free_and_adsorbed_ang": {"Ti–Cl": [[2.172, 2.184], [2.172, 2.183], [2.172, 2.182], [2.172, 2.174]]}, "largest_move_in_the_slab_but_for_H_ang": {"F": 0.02}, "shortest_distance_to_its_periodic_images_ang": 7.47}, "parts_of_the_energy_eV": {"straining_the_slab": 0.0, "straining_the_adsorbate": 0.0, "joining_the_two_in_those_shapes": -0.42}, "rVV10's_term_within_the_whole_eV": -0.33, "bader_charges_e": {"net_on_the_adsorbate's_atoms": -0.06}, "dipole_of_the_free_adsorbate_debye": 0.0, "work_function_clean_and_covered_eV": [4.33, 4.77], "vibrations": {"about": "Harmonic and unscaled. The slab is fixed. Modes against the surface are rough, and those under 100 cm⁻¹ aren't listed.", "free_per_cm": [505, 502, 502, 384, 133, 133, 133, 113, 113], "adsorbed_per_cm": [499, 489, 488, 363, 134, 133, 132, 114, 114], "change_of_zero_point_energy_on_adsorption_eV": 0.01}, "structure": {"about": "In Å, from the slab's nearest atom, with z along the outward normal.", "cell_ang": [[10.347, 0.0, 0.0], [-5.174, 8.961, 0.0], [0.0, 0.0, 30.0]], "adsorbate": ["Ti 2.50 1.51 3.48", "Cl 3.52 3.31 2.76", "Cl 3.52 -0.27 2.73", "Cl 0.43 1.52 2.82", "Cl 2.56 1.50 5.66"], "nearest_atoms_of_the_slab": ["F 0.00 0.00 0.00", "F 5.19 3.00 0.00", "F 0.01 2.97 -0.05", "F 2.58 -1.51 -0.12", "F 2.58 4.48 -0.12", "F 5.20 -0.02 -0.05", "F 2.56 1.50 -0.03", "Ti 3.47 0.04 -1.29", "Ti 3.49 2.93 -1.28", "Ti 0.85 1.46 -1.29"]}}, "as_the_other_functionals_relaxed_it": {"rev-vdW-DF2": {"lattice_longer_by_percent": 0.1, "distance_from_its_Ti_to_F_ang": 3.63}, "vdW-DF2": {"lattice_longer_by_percent": 2.5, "distance_from_its_Ti_to_F_ang": 3.61}}, "orbital_levels_from_the_vacuum_eV": {"about": "An empty level within 1.2 eV of the vacuum is left out.", "r²SCAN+rVV10": {"free_adsorbate": {"highest_filled": -8.6, "lowest_empty": -4.53}}}, "runs_below": "They are those on the slab with its adsorbate, and any that ran out of memory. The references' had like inputs, and are left out with their warnings. The first steps were stopped after six on purpose, which the DFT code can call a failure.", "run_times": ["relaxations with a learned potential, and not DFT (113 atoms): 17 s on one shared H100.", "search for poses with the learned potential PET-MAD-S 1.6.0 and D3 (113 atoms): 725 s on 16 vCPUs (Intel Xeon).", "r²SCAN+rVV10 first steps from several poses in the DFT code, 3 runs (113 atoms): 669 to 958 s each on 8 vCPUs (AMD EPYC, Intel Xeon).", "r²SCAN+rVV10 relaxation, 3 runs (113 atoms): 102 to 157 s each on 8 vCPUs (AMD EPYC).", "r²SCAN+rVV10 forces at displaced structures, for vibrations, in the DFT code, 2 runs (113 atoms): 2,126 to 2,466 s each on 8 vCPUs (AMD EPYC).", "r²SCAN+rVV10 single point, 2 runs (113 atoms): 1,821 to 2,081 s each on 16 vCPUs (AMD EPYC).", "r²SCAN+rVV10 single point, 3 runs (113 atoms): 606 to 676 s each on 8 vCPUs (AMD EPYC).", "run in the DFT code that needed more memory: 920 s on 8 vCPUs (AMD EPYC).", "rev-vdW-DF2 relaxation (113 atoms): 339 s on 8 vCPUs (AMD EPYC).", "rev-vdW-DF2 single point (113 atoms): 108 s on 8 vCPUs (AMD EPYC).", "vdW-DF2 relaxation (113 atoms): 193 s on 8 vCPUs (AMD EPYC).", "vdW-DF2 single point (113 atoms): 190 s on 8 vCPUs (AMD EPYC)."]}